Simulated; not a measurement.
{"formula": "Y3Te2S", "space_group": "P-3m1", "property": "orbital make-up of the electronic states", "method": {"name": "r²SCAN+rVV10, with Löwdin's projections of the states", "program": "our DFT code", "known_error": "In our tests on 61 crystals, our DFT code and VASP agreed within 0.05 eV on a centre and 1 point on a share nine times in ten, but another choice of orbitals often changes a share by 10 to 60% of itself, and typically moves a centre by 0.1 eV, or by 0.3 for an early metal's d and 0.7 for a metal's p."}, "notes": ["Our DFT code projects the states on free atoms' orbitals, made orthogonal by Löwdin's method, and our own script averages over energy, so counts and shares are approximate.", "A shell's centre is the mean energy of the middle 80% of its filled states, over all its element's atoms, and its marks are the means around their 10% and 90% points. Its count includes its share of the bonds, so a formally empty shell has one too.", "Energies are from the Fermi level, and states are counted down to −17 eV. A shell may have gaps between its marks, so its centre is a mean and needn't be a level. Weight in a distant band can pull a mark far out, and the centre too.", "Densities of states are of both spins, and are converged to about 5%, except beside narrow peaks and in dips. Those at the Fermi level are averaged over about 0.1 eV, so beside a steep edge they take in its tail.", "The rest of the states lies in shells that aren't named, such as most elements' outer s, or in no orbital, as between the atoms. Most metals' empty p shells aren't projected on, so their neighbours' counts and shares take in part of that weight.", "The d shell of Y is wide enough to take in part of the neighbours' states, so its weight in the filled states and at the Fermi level can be too high.", "These states are calculated without spin–orbit coupling, which would split Te 5p."], "values": {"filled_shells": {"Y 4d": {"electrons_per_atom": 2.2, "centre_eV": null, "lower_mark_eV": null, "upper_mark_eV": -0.3}, "Te 5s": {"electrons_per_atom": 1.6, "centre_eV": -12.87, "lower_mark_eV": -13.2, "upper_mark_eV": -12.4}, "Te 5p": {"electrons_per_atom": 4.5, "centre_eV": -4.51, "lower_mark_eV": -5.9, "upper_mark_eV": -3.3}, "S 3p": {"electrons_per_atom": 4.6, "centre_eV": -5.65, "lower_mark_eV": -6.5, "upper_mark_eV": -4.6}}, "states_at_the_fermi_level_per_eV_per_atom": 0.69, "mean_states_per_eV_per_atom_in_ranges_from_the_fermi_level": {"−1.5 to 0 eV": 0.31, "−0.3 to 0 eV": 0.48, "0 to 0.3 eV": 0.6, "0 to 1.5 eV": 0.75}, "shares_at_the_fermi_level_percent": {"Y 4d": 83, "Te 5p": 6, "S 3p": 2, "the rest": 9}, "states_at_the_fermi_level_per_eV_per_atom_of_its_element": {"Y 4d": 1.15, "Te 5s": 0.009, "Te 5p": 0.12, "S 3p": 0.066}}, "structure": {"cell": {"a": 4.138, "c": 10.568}, "sites": [["Y", "1a", 0, 0, 0], ["Y", "2d", "1/3", "2/3", 0.3683], ["Te", "2d", "1/3", "2/3", 0.8193], ["S", "1b", 0, 0, 0.5]], "relaxed_in": "r²SCAN+rVV10", "starting_structure": "a calculated one from the Open Quantum Materials Database"}, "ground_state": {"method": "r²SCAN+rVV10", "program": "our DFT code", "energy_above_hull_meV_per_atom": 70, "magnetic_order": "none"}, "notes_on_the_results": {"notes": ["Part of Y 4d lies far down, among the s bands, which pull its lower mark down to −9.8 eV, and can pull its centre too, which comes out at −3.53 eV, so neither is given as a value.", "Within 1.5 eV of the Fermi level the density of states, per eV and atom and averaged over about 0.1 eV, is highest (1.06) at the upper end of that range. Within 1.5 eV of the Fermi level it is lowest (0.17) at the lower end of that range."]}, "run_times": {"this_property": ["Our DFT code, r²SCAN+rVV10 single point with density of states (6 atoms, 400 k-points, 2,268-point k-mesh for the density of states): 15 s on 16 vCPUs (Intel Xeon)."]}}